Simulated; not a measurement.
{"formula": "LiTlCuBr4", "space_group": "P-1", "property": "Bader charges", "method": {"name": "r²SCAN+U+rVV10 (U = 3 eV on Cu), with Bader's analysis of the density", "program": "our DFT code", "known_error": "In our tests on over 100 crystals, our DFT code's and VASP's mean charges of an element differed by 0.01 e in the median, and by about 0.3 e at most, in perchlorates, where our DFT code's match a calculation with all the electrons."}, "notes": ["Sites are numbered by element in the order of the structure's list, and are given only where an element's atoms differ by 0.05 e or more.", "A Bader charge is not an oxidation state: in a salt it's usually smaller, and in an alloy it also counts how the atoms share the space.", "Our own script averages the atoms' charges, and gives any maximum of the density on a bond between two like atoms of a non-metal or metalloid to those atoms.", "The values leave out spin–orbit coupling.", "The remaining notes are on the crystal's structure and ground state.", "In our tests on five chlorides and bromides, the gap in r²SCAN with a U was up to 1.5 eV too narrow.", "r²SCAN+U+rVV10 can choose the wrong magnetic order, or give one to a crystal that really has none.", "Where Cu is beyond divalent, the gap and the moments can be false: r²SCAN with a U gave both to LaCuO₃, whose films are paramagnetic metals (Wang et al., arXiv:2504.07369, 2025).", "With a U, an order of the d orbitals can distort a crystal far more than it really does."], "values": {"mean_charges_e": {"Li": 0.91, "Tl": 0.73, "Cu": 0.75, "Br": -0.6}, "charges_of_unlike_sites_e": {"Br1": -0.6, "Br2": -0.57, "Br3": -0.58, "Br4": -0.63}, "mean_basin_volumes_Å3": {"Li": 3.9, "Tl": 31.7, "Cu": 13.7, "Br": 36.3}}, "structure": {"cell": {"a": 6.667, "b": 7.983, "c": 8.354, "alpha": 111.13, "beta": 105.3, "gamma": 90.94}, "sites": [["Li", "2i", 0.2259, 0.3514, 0.3671], ["Tl", "2i", 0.2216, 0.2155, 0.8504], ["Cu", "2i", 0.325, 0.7129, 0.7515], ["Br", "2i", 0.0584, 0.7922, 0.5457], ["Br", "2i", 0.0954, 0.6326, 0.8934], ["Br", "2i", 0.3947, 0.0749, 0.2099], ["Br", "2i", 0.4892, 0.5496, 0.2918]], "relaxed_in": "r²SCAN+U+rVV10 (U = 3 eV on Cu)", "starting_structure": "a calculated one from the Alexandria database"}, "ground_state": {"method": "r²SCAN+U+rVV10", "program": "our DFT code", "energy_above_hull_meV_per_atom": 57, "magnetic_order": "antiferromagnetic"}, "notes_on_the_results": {"notes": ["The remaining notes are on the crystal's structure and ground state.", "The crystal's relaxation began in space group P2_1/m with 14 atoms in the primitive cell, and didn't keep that symmetry."]}, "run_times": {"this_property": ["Our DFT code, r²SCAN+U+rVV10 single point with Bader charges (28 atoms, 63 k-points, spin-polarised): 2.2 min on 16 vCPUs (Intel Xeon)."]}}